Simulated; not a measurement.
{"formula": "Sc3ZnAl3Si2", "space_group": "P-62m", "property": "relaxed structure and formation energy", "method": {"name": "r²SCAN", "program": "dft", "known_error": "On alloys and other crystals with few anions or none in our tests, it missed measured formation enthalpies by 0.05 eV per atom and volumes by 1.5% on average. Its competing phases and elements may have used any of our builds. Put on one zero, their energies agreed within 0.13 meV per atom in nine of ten, but about one magnetic run in fifty ended in another state."}, "notes": ["A learned potential took the relaxation's first steps, and DFT finished it. No distortion of lower symmetry was looked for, except any that an order of spins or orbitals brings, so the crystal may be unstable against one.", "The hull is built from a list of measured and predicted phases of these elements, in the same method. Most of those were relaxed by a learned potential and then loosely by DFT, which in a few left the potential's cell as it was.", "In our tests the cohesive energies of 22 transition metals missed by 0.4 eV per atom on average, and a compound carries its elements' errors in proportion.", "The states at the Fermi level are averaged over about 0.1 eV.", "The formation energy is relative to hcp Sc (ferromagnetic in r²SCAN, unlike the real metal; the moments lower that metal by about 40 meV per Sc atom), hcp Zn, fcc Al and diamond Si.", "Our list of phases has no other structure of this formula, so none was compared."], "values": {"formation_energy_eV_per_atom": -0.596, "energy_above_hull_meV_per_atom": 23, "cohesive_energy_eV_per_atom": 4.34, "band_gap_eV": 0.0, "states_at_fermi_level_per_eV_per_atom": 0.52, "unenhanced_sommerfeld_coefficient_mJ_per_K2_per_mol_of_atoms": 1.22, "density_g_per_cm3": 3.64, "volume_Å3_per_atom": 17.12, "magnetic_order": "none", "dimensions_of_bonding": 3, "is_polar": false, "nearest_neighbours_Å": {"Al–Si": 2.57, "Zn–Al": 2.59, "Sc–Zn": 2.71}, "neighbours": {"Sc": "1 Zn at 2.71 Å, 4 Si at 2.84 Å, 6 Al (2 at 3.05 and 4 at 3.08 Å) and 4 Sc at 3.54 Å", "Zn": "6 Al at 2.59 Å and 3 Sc at 2.71 Å", "Al": "2 Si at 2.57 Å, 2 Zn at 2.59 Å, 2 Al at 2.91 Å and 6 Sc (2 at 3.05 and 4 at 3.08 Å)", "Si": "3 Al at 2.57 Å and 6 Sc at 2.84 Å"}, "shortest_distances_of_other_pairs_Å": {"Si–Si": 3.88, "Zn–Zn": 3.93}, "lowest_mixture_of_other_formulas": [{"formula": "Sc2AlSi2", "space_group": "P4/mbm", "share_of_atoms": 0.417, "formation_energy_eV_per_atom": -0.739, "structure_is_from": "the Materials Project"}, {"formula": "ScAl3", "space_group": "Pm-3m", "share_of_atoms": 0.333, "formation_energy_eV_per_atom": -0.481, "structure_is_from": "the Materials Project"}, {"formula": "Sc3Zn4Si2", "space_group": "P-62m", "share_of_atoms": 0.25, "formation_energy_eV_per_atom": -0.606, "structure_is_by_analogy": true}], "energy_above_that_mixture_meV_per_atom": 23}, "structure": {"cell": {"a": 6.725, "c": 3.934}, "sites": [["Sc", "3f", 0.4036, 0, 0], ["Zn", "1a", 0, 0, 0], ["Al", "3g", 0.7504, 0, 0.5], ["Si", "2d", "1/3", "2/3", 0.5]], "relaxed_in": "r²SCAN", "before_relaxation": {"source": "a calculated one from the Alexandria database", "space_group": "P-62m", "cell": {"a": 6.773, "c": 3.928}, "sites": [["Sc", "3f", 0.4017, 0, 0], ["Zn", "1a", 0, 0, 0], ["Al", "3g", 0.748, 0, 0.5], ["Si", "2d", "1/3", "2/3", 0.5]]}}, "notes_on_the_results": {"notes": ["No lower state came from starting with parallel or opposed spins."]}, "run_times": {"relaxation_and_ground_state": ["The learned potential PET-MAD, first guess at the structure, which DFT may not use (9 atoms): 10 s on 4 vCPUs (Intel Xeon).", "r²SCAN single point, 11 runs: from 7 s (9 atoms, 243 k-points, light settings) to 19 s (9 atoms, 243 k-points, spin-polarised, light settings) on 4 vCPUs (AMD EPYC), summing to 2.2 min.", "r²SCAN single point, 3 runs (18 atoms, spin-polarised, light settings): from 10 s to 12 s (both of those: 180 k-points) on 16 vCPUs (AMD EPYC), summing to 33 s.", "r²SCAN relaxation (9 atoms, 360 k-points, 6 steps): 18 s on 4 vCPUs (AMD EPYC).", "r²SCAN single point with band energies (9 atoms, 360 k-points, bands at 144 k-points): 7 s on 16 vCPUs (AMD EPYC).", "Together these used 21 vCPU-minutes."]}}